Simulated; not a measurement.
{"formula": "BaWO4", "space_group": "I4_1/a", "property": "the band gap in LAK, TASK, mTASK or HLE17, semilocal stand-ins for a hybrid", "method": {"name": "a meta-GGA made for gaps, starting from the crystal as relaxed in r²SCAN", "program": "VASP 6.6.1", "settings": {"functional": "HLE17"}, "run_in": "HLE17", "in_general": "Each meta-GGA is self-consistent on the ground state's structure and magnetic order, without spin–orbit coupling. In our tests against measured gaps, mean errors for s–p semiconductors and wide-gap insulators were: TASK +0.1 and −0.5 eV, mTASK +0.4 and +0.5, LAK −0.2 and −2.4, HLE17 −0.3 and −1.7, and r²SCAN −0.6 and −2.5. All were low for oxides with empty d shells, and TASK averaged −0.7 in oxides and fluorides. VASP gives the levels, and our own scripts find the band edges. Any check in GPAW calls Libxc through a wrapper of our own for LAK and HLE17, and makes some of its PAW files afresh.", "caveats": ["HLE17's authors scaled its exchange and correlation empirically, partly to match semiconductors' measured band gaps, and this crystal may have been among those used."]}, "values": {"band_gap_in_HLE17_in_eV": 4.89, "excess_of_the_least_direct_gap_over_the_band_gap_in_HLE17_in_eV": 0}, "structure": {"origin_choice": 2, "cell": {"a": 5.644, "c": 12.687}, "sites": [["Ba", "4a", 0, 0.25, 0.125], ["W", "4b", 0, 0.25, 0.625], ["O", "16f", 0.125, 0.0196, 0.7036]], "relaxed_in": "r²SCAN", "starting_structure": "a calculated one from the Materials Project"}, "notes_on_the_results": {"notes": ["Band gap in HLE17, by VASP, on the structure that r²SCAN gave: 4.89 eV, direct, at Γ.", "Band gap in r²SCAN itself, by our DFT code in the ground state: 5.25 eV, indirect, from Γ to the zone-boundary point k = (0, 0, 1). Here k is in the reciprocal axes of the conventional cell."]}, "run_times": {"this_calculation": ["VASP, HLE17 ground state and band-edge search (12 atoms, 4×4×4 k-mesh): 4.3 min on 16 vCPUs (AMD EPYC)."]}}